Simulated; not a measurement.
{"material": "Ge/Si₀.₂₈₁₂₅Ge₀.₆₂₅Sn₀.₀₉₃₇₅ on Ge(001)", "family": "junctions of silicon, germanium and tin", "design": {"substrate": "Ge", "face": "001", "first": "Ge", "second": "Si0.28125Ge0.625Sn0.09375"}, "junction": "Ge/Si₀.₂₈₁₂₅Ge₀.₆₂₅Sn₀.₀₉₃₇₅ on Ge(001)", "substrate": "Ge", "face": "001", "method": "VASP. Each layer is strained to the substrate's lattice and relaxed in r²SCAN+rVV10. Its band edges are HSE06's, plus the shift that spin–orbit coupling gives the valence edge in r²SCAN. A superlattice of the two, relaxed in r²SCAN, lines them up. An alloy's conduction edge is the centre of its lowest unfolded valley. Its valence edge comes from the centre of its cell's three top levels, split again by the standard three-band formula, with its parents' calculated splitting under this strain and the cell's own strength of spin–orbit coupling.", "check_against_measurements": {"summary": "Against 19 measured junctions on (001), the barrier for holes missed by 0.10 eV on average, which passed narrowly. Most were measured by only one laboratory each, 17 have pure silicon as one side, and only three differ in tin, by up to 10%. The four barriers for electrons all join silicon to alloys with at most 35% germanium, so those in germanium-rich or tin alloys are unchecked, as are junctions of germanium with its tin alloys, the (110) face and the gaps.", "properties": {"barrier for holes": {"bar": "met", "least_change_taken_as_resolved": "0.2 eV"}, "barrier for electrons": {"bar": "missed, with only four measured junctions against the six needed, though those were 0.05 eV off on average", "least_change_taken_as_resolved": "0.2 eV"}}}, "limits": "The atoms are at rest and the interfaces abrupt. Each layer is taken as coherent and uniform, whether or not it could be grown so. This method's gaps are mostly too small, by up to about 0.3 eV in cubic III–V compounds, 0.5 in cubic II–VI ones and 0.9 in ZnO, so it can close a narrow gap that is really open. Against the centre of the top levels in cells of 256 atoms, in r²SCAN without spin–orbit coupling, an alloy's valence edge was mostly within 0.04 eV, but up to 0.12 too low in alloys of very unlike anions, whose highest, partly localised level lay up to 0.18 above it. The small cell also mixes the valleys, so the conduction edge can lie 0.3 eV above the cell's lowest level, and is then uncertain by about 0.1.", "definition": "A barrier is the step in energy that a carrier meets in passing from the first layer into the second, as the mean of the superlattice's two interfaces. For electrons it is the second layer's conduction edge less the first's, and for holes the first layer's valence edge less the second's.", "barriers_eV": {"HSE06": {"electrons": 0.04, "holes": 0.086}, "HSE06 with spin–orbit coupling": {"electrons": 0.04, "holes": 0.088}}, "alignment_as_calculated": "of type I, with both carriers in the first layer, though its smaller barrier is near enough to zero for the method's error to change the type", "first_layer": {"material": "Ge", "cell": "four atoms", "unstrained_a_by_Vegards_law_A": 5.65, "mean_strain_in_plane_percent": 0.0, "strain_along_growth_axis_percent": 0.0, "mean_tensile_stress_in_plane_GPa": -0.0, "mean_bond_lengths_A": {"Ge–Ge": 2.447}, "band_gap_eV": {"HSE06": 0.812, "HSE06 with spin–orbit coupling": 0.716}, "HSE06_valleys_above_conduction_edge_eV": {"L": [-0.0, -0.0, 0.0, 0.0], "Γ": [0.09], "Δ": [0.24, 0.24, 0.24], "X": [0.44, 0.44, 0.44]}, "r2SCAN_splitting_of_top_two_valence_bands_eV": 0.0, "structure_before_relaxing": {"cell_A": [[3.995, 0.0, 0.0], [0.0, 3.995, 0.0], [0.0, 0.0, 5.65]], "symbols": ["Ge", "Ge", "Ge", "Ge"], "positions_A": [[0.0, 0.0, 0.706], [1.998, 0.0, 2.119], [1.998, 1.998, 3.531], [0.0, 1.998, 4.944]]}, "structure_after_relaxing": {"cell_A": [[3.995, 0.0, 0.0], [0.0, 3.995, 0.0], [0.0, 0.0, 5.65]], "symbols": ["Ge", "Ge", "Ge", "Ge"], "positions_A": [[0.0, 0.0, 0.706], [1.998, 0.0, 2.119], [1.998, 1.998, 3.531], [0.0, 1.998, 4.944]]}}, "second_layer": {"material": "Si0.28125Ge0.625Sn0.09375", "cell": "one special quasirandom structure of 32 atoms", "unstrained_a_by_Vegards_law_A": 5.672, "mean_strain_in_plane_percent": -0.39, "strain_along_growth_axis_percent": 0.19, "mean_tensile_stress_in_plane_GPa": -0.4, "mean_bond_lengths_A": {"Ge–Ge": 2.45, "Ge–Sn": 2.575, "Si–Ge": 2.412, "Si–Si": 2.371, "Si–Sn": 2.552}, "band_gap_eV": {"HSE06": 0.937, "HSE06 with spin–orbit coupling": 0.843}, "HSE06_valleys_above_conduction_edge_eV": {"Δ": [0.01, 0.0, 0.02], "L": [0.04, 0.04, 0.04, 0.06], "X": [0.09, 0.07, 0.07], "Γ": [0.51]}, "splitting_of_top_two_valence_bands_from_its_parents_under_this_strain_eV": 0.036, "small_cells_own_highest_level_above_the_valence_edge_eV": 0.018, "structure_before_relaxing": {"cell_A": [[7.99, 0.0, 0.0], [0.0, 7.99, 0.0], [0.0, 0.0, 11.386]], "symbols": ["Ge", "Ge", "Si", "Ge", "Si", "Si", "Si", "Ge", "Si", "Ge", "Ge", "Ge", "Si", "Ge", "Sn", "Si", "Ge", "Sn", "Ge", "Ge", "Ge", "Sn", "Si", "Si", "Ge", "Ge", "Ge", "Ge", "Ge", "Ge", "Ge", "Ge"], "positions_A": [[0.0, 0.0, 0.712], [1.998, 0.0, 2.135], [1.998, 1.998, 3.558], [0.0, 1.998, 4.981], [0.0, 0.0, 6.404], [1.998, 0.0, 7.828], [1.998, 1.998, 9.251], [0.0, 1.998, 10.674], [0.0, 3.995, 0.712], [1.998, 3.995, 2.135], [1.998, 5.993, 3.558], [0.0, 5.993, 4.981], [0.0, 3.995, 6.404], [1.998, 3.995, 7.828], [1.998, 5.993, 9.251], [0.0, 5.993, 10.674], [3.995, 0.0, 0.712], [5.993, 0.0, 2.135], [5.993, 1.998, 3.558], [3.995, 1.998, 4.981], [3.995, 0.0, 6.404], [5.993, 0.0, 7.828], [5.993, 1.998, 9.251], [3.995, 1.998, 10.674], [3.995, 3.995, 0.712], [5.993, 3.995, 2.135], [5.993, 5.993, 3.558], [3.995, 5.993, 4.981], [3.995, 3.995, 6.404], [5.993, 3.995, 7.828], [5.993, 5.993, 9.251], [3.995, 5.993, 10.674]]}, "structure_after_relaxing": {"cell_A": [[7.99, 0.0, 0.0], [0.0, 7.99, 0.0], [0.0, 0.0, 11.365]], "symbols": ["Ge", "Ge", "Si", "Ge", "Si", "Si", "Si", "Ge", "Si", "Ge", "Ge", "Ge", "Si", "Ge", "Sn", "Si", "Ge", "Sn", "Ge", "Ge", "Ge", "Sn", "Si", "Si", "Ge", "Ge", "Ge", "Ge", "Ge", "Ge", "Ge", "Ge"], "positions_A": [[0.069, -0.002, 0.63], [1.99, 0.032, 2.131], [1.981, 2.02, 3.524], [0.049, 2.027, 4.978], [0.103, 0.034, 6.328], [1.971, 0.121, 7.742], [2.009, 1.995, 9.197], [0.029, 2.05, 10.624], [0.009, 3.991, 0.728], [1.965, 3.963, 2.12], [1.99, 5.971, 3.525], [0.041, 5.967, 5.037], [0.012, 3.963, 6.408], [1.972, 3.88, 7.752], [1.959, 6.002, 9.194], [-0.045, 5.936, 10.757], [3.919, 0.057, 0.625], [5.992, 0.015, 2.145], [6.011, 2.083, 3.635], [3.95, 2.032, 4.924], [3.899, 0.027, 6.327], [6.022, 0.024, 7.829], [5.974, 2.086, 9.325], [3.962, 2.029, 10.592], [3.982, 3.943, 0.724], [6.023, 3.972, 2.128], [6.004, 5.904, 3.638], [3.96, 5.963, 4.984], [3.989, 3.972, 6.407], [6.022, 3.96, 7.831], [6.032, 5.9, 9.336], [4.037, 5.965, 10.717]]}}, "superlattice_before_relaxing": {"cell_A": [[7.99, 0.0, 0.0], [0.0, 7.99, 0.0], [0.0, 0.0, 33.998]], "symbols": ["Ge", "Ge", "Ge", "Ge", "Ge", "Ge", "Ge", "Ge", "Ge", "Ge", "Ge", "Ge", "Ge", "Ge", "Ge", "Ge", "Ge", "Ge", "Ge", "Ge", "Ge", "Ge", "Ge", "Ge", "Ge", "Ge", "Ge", "Ge", "Ge", "Ge", "Ge", "Ge", "Ge", "Ge", "Ge", "Ge", "Ge", "Ge", "Ge", "Ge", "Ge", "Ge", "Ge", "Ge", "Ge", "Ge", "Ge", "Ge", "Ge", "Ge", "Si", "Ge", "Si", "Si", "Si", "Ge", "Si", "Ge", "Ge", "Ge", "Si", "Ge", "Sn", "Si", "Ge", "Sn", "Ge", "Ge", "Ge", "Sn", "Si", "Si", "Ge", "Ge", "Ge", "Ge", "Ge", "Ge", "Ge", "Ge", "Ge", "Ge", "Si", "Ge", "Si", "Ge", "Ge", "Ge", "Ge", "Sn", "Ge", "Ge", "Ge", "Ge", "Ge", "Ge"], "positions_A": [[7.99, 7.99, 0.706], [1.998, 7.99, 2.119], [1.998, 1.998, 3.531], [7.99, 1.998, 4.944], [7.99, 7.99, 6.356], [1.998, 7.99, 7.769], [1.998, 1.998, 9.181], [7.99, 1.998, 10.594], [7.99, 7.99, 12.006], [1.998, 7.99, 13.419], [1.998, 1.998, 14.831], [7.99, 1.998, 16.244], [7.99, 3.995, 0.706], [1.998, 3.995, 2.119], [1.998, 5.993, 3.531], [7.99, 5.993, 4.944], [7.99, 3.995, 6.356], [1.998, 3.995, 7.769], [1.998, 5.993, 9.181], [7.99, 5.993, 10.594], [7.99, 3.995, 12.006], [1.998, 3.995, 13.419], [1.998, 5.993, 14.831], [7.99, 5.993, 16.244], [3.995, 7.99, 0.706], [5.993, 7.99, 2.119], [5.993, 1.998, 3.531], [3.995, 1.998, 4.944], [3.995, 7.99, 6.356], [5.993, 7.99, 7.769], [5.993, 1.998, 9.181], [3.995, 1.998, 10.594], [3.995, 7.99, 12.006], [5.993, 7.99, 13.419], [5.993, 1.998, 14.831], [3.995, 1.998, 16.244], [3.995, 3.995, 0.706], [5.993, 3.995, 2.119], [5.993, 5.993, 3.531], [3.995, 5.993, 4.944], [3.995, 3.995, 6.356], [5.993, 3.995, 7.769], [5.993, 5.993, 9.181], [3.995, 5.993, 10.594], [3.995, 3.995, 12.006], [5.993, 3.995, 13.419], [5.993, 5.993, 14.831], [3.995, 5.993, 16.244], [0.069, 7.988, 17.58], [1.99, 0.032, 19.081], [1.981, 2.02, 20.474], [0.049, 2.027, 21.928], [0.103, 0.034, 23.278], [1.971, 0.121, 24.692], [2.009, 1.995, 26.147], [0.029, 2.05, 27.574], [0.009, 3.991, 17.678], [1.965, 3.963, 19.07], [1.99, 5.971, 20.475], [0.041, 5.967, 21.987], [0.012, 3.963, 23.358], [1.972, 3.88, 24.702], [1.959, 6.002, 26.144], [7.946, 5.936, 27.707], [3.919, 0.057, 17.575], [5.992, 0.015, 19.095], [6.011, 2.083, 20.585], [3.95, 2.032, 21.874], [3.899, 0.027, 23.277], [6.022, 0.024, 24.779], [5.974, 2.086, 26.275], [3.962, 2.029, 27.542], [3.982, 3.943, 17.674], [6.023, 3.972, 19.078], [6.004, 5.904, 20.588], [3.96, 5.963, 21.934], [3.989, 3.972, 23.357], [6.022, 3.96, 24.781], [6.032, 5.9, 26.286], [4.037, 5.965, 27.667], [0.069, 7.988, 28.945], [1.99, 0.032, 30.446], [1.981, 2.02, 31.839], [0.049, 2.027, 33.293], [0.009, 3.991, 29.043], [1.965, 3.963, 30.435], [1.99, 5.971, 31.84], [0.041, 5.967, 33.352], [3.919, 0.057, 28.94], [5.992, 0.015, 30.46], [6.011, 2.083, 31.95], [3.95, 2.032, 33.239], [3.982, 3.943, 29.04], [6.023, 3.972, 30.443], [6.004, 5.904, 31.953], [3.96, 5.963, 33.299]]}, "superlattice_after_relaxing": {"cell_A": [[7.99, 0.0, 0.0], [0.0, 7.99, 0.0], [0.0, 0.0, 33.998]], "symbols": ["Ge", "Ge", "Ge", "Ge", "Ge", "Ge", "Ge", "Ge", "Ge", "Ge", "Ge", "Ge", "Ge", "Ge", "Ge", "Ge", "Ge", "Ge", "Ge", "Ge", "Ge", "Ge", "Ge", "Ge", "Ge", "Ge", "Ge", "Ge", "Ge", "Ge", "Ge", "Ge", "Ge", "Ge", "Ge", "Ge", "Ge", "Ge", "Ge", "Ge", "Ge", "Ge", "Ge", "Ge", "Ge", "Ge", "Ge", "Ge", "Ge", "Ge", "Si", "Ge", "Si", "Si", "Si", "Ge", "Si", "Ge", "Ge", "Ge", "Si", "Ge", "Sn", "Si", "Ge", "Sn", "Ge", "Ge", "Ge", "Sn", "Si", "Si", "Ge", "Ge", "Ge", "Ge", "Ge", "Ge", "Ge", "Ge", "Ge", "Ge", "Si", "Ge", "Si", "Ge", "Ge", "Ge", "Ge", "Sn", "Ge", "Ge", "Ge", "Ge", "Ge", "Ge"], "positions_A": [[7.996, 7.986, 0.687], [2.0, 7.984, 2.109], [1.997, 1.985, 3.539], [7.985, 1.992, 4.943], [7.985, 7.989, 6.358], [1.998, 7.99, 7.766], [1.998, 1.996, 9.182], [7.986, 1.994, 10.591], [7.99, 7.991, 12.012], [1.992, 7.993, 13.434], [1.994, 2.031, 14.815], [8.007, 2.045, 16.256], [8.025, 3.997, 0.724], [1.996, 3.999, 2.164], [1.999, 6.004, 3.547], [7.982, 5.997, 4.941], [7.988, 3.995, 6.353], [1.998, 3.996, 7.767], [1.998, 5.995, 9.182], [7.987, 5.998, 10.591], [7.979, 3.996, 11.993], [1.998, 3.994, 13.375], [1.995, 5.961, 14.806], [8.018, 5.947, 16.253], [3.987, 7.991, 0.673], [5.988, 7.994, 2.091], [5.992, 1.995, 3.519], [3.999, 1.993, 4.943], [4.0, 7.99, 6.358], [5.993, 7.991, 7.769], [5.992, 1.994, 9.179], [4.0, 1.992, 10.594], [3.997, 7.991, 12.023], [5.999, 7.989, 13.439], [5.998, 2.003, 14.848], [3.98, 2.02, 16.238], [3.957, 3.99, 0.725], [5.991, 3.989, 2.097], [5.99, 5.993, 3.51], [4.003, 5.996, 4.944], [3.998, 3.995, 6.354], [5.992, 3.995, 7.77], [5.992, 5.997, 9.179], [3.998, 5.999, 10.594], [4.006, 3.996, 11.993], [5.992, 3.999, 13.427], [5.997, 5.99, 14.858], [3.969, 5.976, 16.239], [0.097, 7.99, 17.596], [1.988, 0.026, 19.12], [1.986, 2.029, 20.479], [0.042, 2.031, 21.918], [0.103, 0.043, 23.282], [1.971, 0.125, 24.69], [2.009, 1.993, 26.143], [0.032, 2.05, 27.571], [0.002, 3.998, 17.672], [1.964, 3.972, 19.065], [1.982, 5.964, 20.497], [0.046, 5.966, 22.015], [0.009, 3.956, 23.365], [1.971, 3.875, 24.702], [1.957, 6.003, 26.141], [7.947, 5.934, 27.713], [3.895, 0.001, 17.61], [5.998, -0.018, 19.086], [6.01, 2.081, 20.551], [3.96, 2.035, 21.868], [3.901, 0.031, 23.277], [6.023, 0.025, 24.784], [5.975, 2.088, 26.277], [3.958, 2.03, 27.531], [3.998, 4.001, 17.688], [6.032, 4.012, 19.086], [6.015, 5.909, 20.624], [3.959, 5.961, 21.946], [3.994, 3.968, 23.363], [6.024, 3.958, 24.787], [6.034, 5.898, 26.291], [4.035, 5.963, 27.667], [0.064, 7.992, 28.944], [1.996, 0.036, 30.426], [1.987, 1.995, 31.849], [0.056, 2.013, 33.295], [0.015, 3.984, 29.046], [1.968, 3.957, 30.453], [2.0, 5.993, 31.83], [0.017, 5.974, 33.279], [3.921, 0.064, 28.926], [5.983, 0.03, 30.46], [6.002, 2.094, 31.97], [3.939, 2.02, 33.275], [3.973, 3.934, 29.033], [6.016, 3.955, 30.422], [5.987, 5.889, 31.905], [3.975, 5.965, 33.285]]}, "run_times": ["r²SCAN+rVV10 relaxation of a strained layer in VASP, 2 runs (4 to 32 atoms): 76 to 1,897 s each on 16 vCPUs (Intel Xeon).", "r²SCAN and HSE06 levels of a strained layer in VASP, 2 runs (4 to 32 atoms): 237 to 3,530 s each on 16 vCPUs (AMD EPYC, Intel Xeon).", "r²SCAN levels of a strained layer, without and with spin–orbit coupling, in VASP, 2 runs (4 to 32 atoms): 44 to 964 s each on 16 vCPUs (AMD EPYC, Intel Xeon).", "r²SCAN relaxation of the superlattice in VASP (96 atoms): 1,189 s on 60 vCPUs (AMD EPYC)."]}